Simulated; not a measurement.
{"series": "Ions by the loss of I from CClIₙ, in the gas", "what_changes": "the number of I ligands, n", "about": "These values are gathered from the members' own records, and the series may have further members that aren't given here. A pair of members is compared in the methods that have both. The methods disagree on it if two put it in opposite orders, each by more than any stated margin, and it's otherwise too close to tell if one is within that margin. Signs are counted likewise. A percentage is null where the mean size is within the margin. Agreement between methods doesn't show that they're right.", "quantities": [{"quantity": "the threshold at 0 K of dissociative attachment, with the electron on what is lost, in eV", "methods_and_checks": ["A threshold is the least energy that an electron has to bring for the parts at rest, with no barrier or resonance calculated, and a negative one means that the step gives out energy. Single points in PySCF, in a triple-zeta basis with diffuse functions (quadruple zeta for CCSD(T)), on ωB97X-D3(BJ) structures, with a shared spin–orbit shift and, unless the value is vertical, zero-point energy. A member may never have been made. Each ion has the lowest form that any start reached. Other isomers weren't searched for, and may lie lower. Thresholds of attachment aren't checked against measurements."], "members": [{"member": "e⁻ + CClI → CCl + I⁻", "ωB97M-V": -1.1, "PBE0-D3(BJ)": -0.96, "r²SCAN-D4": -0.98, "B2GP-PLYP-D3(BJ)": -1.03, "CCSD(T)": -1.04}, {"member": "e⁻ + CClI2 → CClI + I⁻", "ωB97M-V": -1.21, "PBE0-D3(BJ)": -0.97, "r²SCAN-D4": -1.1, "B2GP-PLYP-D3(BJ)": -1.04, "CCSD(T)": -1.25}, {"member": "e⁻ + CClI3 → CClI2 + I⁻", "ωB97M-V": -1.38, "PBE0-D3(BJ)": -1.46, "r²SCAN-D4": -1.65, "B2GP-PLYP-D3(BJ)": -1.27, "CCSD(T)": -1.36}], "agreement": {"margin": 0.05, "all methods": {"on_each_member's_sign": {"agree": 3, "disagree": 0}, "on_each_pair's_order": {"agree": 2, "disagree": 0, "too_close_to_tell": 1}}, "PBE0-D3(BJ) against ωB97M-V": {"on_each_member's_sign": {"agree": 3, "disagree": 0}, "on_each_pair's_order": {"agree": 2, "disagree": 0, "too_close_to_tell": 1}, "mean_difference": 0.1, "mean_absolute_difference_as_percent_of_the_mean_size": 12.5, "mean_absolute_difference_in_changes_between_members_as_percent_of_their_mean_size": 114.3}, "r²SCAN-D4 against ωB97M-V": {"on_each_member's_sign": {"agree": 3, "disagree": 0}, "on_each_pair's_order": {"agree": 3, "disagree": 0}, "mean_difference": -0.0133, "mean_absolute_difference_as_percent_of_the_mean_size": 13.6, "mean_absolute_difference_in_changes_between_members_as_percent_of_their_mean_size": 139.3}, "B2GP-PLYP-D3(BJ) against ωB97M-V": {"on_each_member's_sign": {"agree": 3, "disagree": 0}, "on_each_pair's_order": {"agree": 2, "disagree": 0, "too_close_to_tell": 1}, "mean_difference": 0.117, "mean_absolute_difference_as_percent_of_the_mean_size": 9.5, "mean_absolute_difference_in_changes_between_members_as_percent_of_their_mean_size": 35.7}, "CCSD(T) against ωB97M-V": {"on_each_member's_sign": {"agree": 3, "disagree": 0}, "on_each_pair's_order": {"agree": 3, "disagree": 0}, "mean_difference": 0.0133, "mean_absolute_difference_as_percent_of_the_mean_size": 3.3, "mean_absolute_difference_in_changes_between_members_as_percent_of_their_mean_size": 35.7}}}, {"quantity": "the threshold at 0 K of dissociative ionisation, in eV", "methods_and_checks": ["A threshold is the least energy that an electron has to bring for the parts at rest, with no barrier or resonance calculated, and a negative one means that the step gives out energy. Single points in PySCF, in a triple-zeta basis with diffuse functions (quadruple zeta for CCSD(T)), on ωB97X-D3(BJ) structures, with a shared spin–orbit shift and, unless the value is vertical, zero-point energy. A member may never have been made. Each ion has the lowest form that any start reached. Other isomers weren't searched for, and may lie lower. The check that follows covers only the members that are marked as within it. On 16 measured thresholds of dissociative ionisation (of halomethanes, three hydrides and three carbonyls), ωB97M-V is off by a mean of 0.25 eV (2.1%), which passes the limit of 3% that was set beforehand, as do its trends."], "members": [{"member": "e⁻ + CClI → CCl⁺ + I + 2 e⁻", "note": "It's within the check.", "ωB97M-V": 10.62, "PBE0-D3(BJ)": 11.08, "r²SCAN-D4": 11.12, "B2GP-PLYP-D3(BJ)": 10.77, "CCSD(T)": 10.69}, {"member": "e⁻ + CClI2 → CClI⁺ + I + 2 e⁻", "ωB97M-V": 10.3, "PBE0-D3(BJ)": 10.41, "r²SCAN-D4": 10.26, "B2GP-PLYP-D3(BJ)": 10.31, "CCSD(T)": 10.3}, {"member": "e⁻ + CClI3 → CClI2⁺ + I + 2 e⁻", "note": "It's within the check.", "ωB97M-V": 9.19, "PBE0-D3(BJ)": 9.15, "r²SCAN-D4": 8.96, "B2GP-PLYP-D3(BJ)": 9.18, "CCSD(T)": 9.19}], "agreement": {"margin": 0.05, "all methods": {"on_each_member's_sign": {"agree": 3, "disagree": 0}, "on_each_pair's_order": {"agree": 3, "disagree": 0}}, "PBE0-D3(BJ) against ωB97M-V": {"on_each_member's_sign": {"agree": 3, "disagree": 0}, "on_each_pair's_order": {"agree": 3, "disagree": 0}, "mean_difference": 0.177, "mean_absolute_difference_as_percent_of_the_mean_size": 2.0, "mean_absolute_difference_in_changes_between_members_as_percent_of_their_mean_size": 35.0}, "r²SCAN-D4 against ωB97M-V": {"on_each_member's_sign": {"agree": 3, "disagree": 0}, "on_each_pair's_order": {"agree": 3, "disagree": 0}, "mean_difference": 0.0767, "mean_absolute_difference_as_percent_of_the_mean_size": 2.6, "mean_absolute_difference_in_changes_between_members_as_percent_of_their_mean_size": 51.0}, "B2GP-PLYP-D3(BJ) against ωB97M-V": {"on_each_member's_sign": {"agree": 3, "disagree": 0}, "on_each_pair's_order": {"agree": 3, "disagree": 0}, "mean_difference": 0.05, "mean_absolute_difference_as_percent_of_the_mean_size": 0.6, "mean_absolute_difference_in_changes_between_members_as_percent_of_their_mean_size": 11.2}, "CCSD(T) against ωB97M-V": {"on_each_member's_sign": {"agree": 3, "disagree": 0}, "on_each_pair's_order": {"agree": 3, "disagree": 0}, "mean_difference": 0.0233, "mean_absolute_difference_as_percent_of_the_mean_size": 0.2, "mean_absolute_difference_in_changes_between_members_as_percent_of_their_mean_size": 4.9}}}, {"quantity": "the threshold at 0 K of dissociative attachment, with the electron on what remains, in eV", "methods_and_checks": ["A threshold is the least energy that an electron has to bring for the parts at rest, with no barrier or resonance calculated, and a negative one means that the step gives out energy. Single points in PySCF, in a triple-zeta basis with diffuse functions (quadruple zeta for CCSD(T)), on ωB97X-D3(BJ) structures, with a shared spin–orbit shift and, unless the value is vertical, zero-point energy. A member may never have been made. Each ion has the lowest form that any start reached. Other isomers weren't searched for, and may lie lower. Thresholds of attachment aren't checked against measurements."], "members": [{"member": "e⁻ + CClI → CCl⁻ + I", "ωB97M-V": 0.67, "PBE0-D3(BJ)": 0.74, "r²SCAN-D4": 0.66, "B2GP-PLYP-D3(BJ)": 0.7, "CCSD(T)": 0.74}, {"member": "e⁻ + CClI2 → CClI⁻ + I", "ωB97M-V": -0.21, "PBE0-D3(BJ)": -0.05, "r²SCAN-D4": -0.22, "B2GP-PLYP-D3(BJ)": -0.1, "CCSD(T)": -0.24}, {"member": "e⁻ + CClI3 → CClI2⁻ + I", "ωB97M-V": -0.73, "PBE0-D3(BJ)": -0.68, "r²SCAN-D4": -0.92, "B2GP-PLYP-D3(BJ)": -0.6, "CCSD(T)": -0.79}], "agreement": {"margin": 0.05, "all methods": {"on_each_member's_sign": {"agree": 2, "disagree": 0, "too_close_to_tell": 1}, "on_each_pair's_order": {"agree": 3, "disagree": 0}}, "PBE0-D3(BJ) against ωB97M-V": {"on_each_member's_sign": {"agree": 2, "disagree": 0, "too_close_to_tell": 1}, "on_each_pair's_order": {"agree": 3, "disagree": 0}, "mean_difference": 0.0933, "mean_absolute_difference_as_percent_of_the_mean_size": 17.4, "mean_absolute_difference_in_changes_between_members_as_percent_of_their_mean_size": 7.9}, "r²SCAN-D4 against ωB97M-V": {"on_each_member's_sign": {"agree": 3, "disagree": 0}, "on_each_pair's_order": {"agree": 3, "disagree": 0}, "mean_difference": -0.07, "mean_absolute_difference_as_percent_of_the_mean_size": 13.0, "mean_absolute_difference_in_changes_between_members_as_percent_of_their_mean_size": 12.9}, "B2GP-PLYP-D3(BJ) against ωB97M-V": {"on_each_member's_sign": {"agree": 3, "disagree": 0}, "on_each_pair's_order": {"agree": 3, "disagree": 0}, "mean_difference": 0.09, "mean_absolute_difference_as_percent_of_the_mean_size": 16.8, "mean_absolute_difference_in_changes_between_members_as_percent_of_their_mean_size": 7.1}, "CCSD(T) against ωB97M-V": {"on_each_member's_sign": {"agree": 3, "disagree": 0}, "on_each_pair's_order": {"agree": 3, "disagree": 0}, "mean_difference": -0.00667, "mean_absolute_difference_as_percent_of_the_mean_size": 9.9, "mean_absolute_difference_in_changes_between_members_as_percent_of_their_mean_size": 9.3}}}]}